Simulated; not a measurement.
{"material": "amorphous Ge₃₂Se₃₀S₂₈Te₁₀", "family": "selector and phase-change alloys", "design": {"base": "Ge", "second": "Se", "second_percent": 30, "third": "S", "third_percent": 28, "fourth": "Te", "fourth_percent": 10}, "nominal_atomic_percent": {"Ge": 32.0, "S": 28.0, "Se": 30.0, "Te": 10.0}, "method": "One cell of this glass, which learned potentials quenched from the melt and DFT then relaxed. One cell's values scatter about the glass's. The melts were cooled under a load, which was chosen to bring six trial glasses near their measured densities. So fast a quench leaves more disorder than a real glass has, and the composition may really crystallise or unmix. VASP then calculated the cells in r²SCAN+rVV10 at one k-point, without spin. A cell counts as relaxed if no force is over 0.15 eV/Å. A learned potential proposes how the ions follow a strain or a field, and directions in which it slides are pinned. That can leave one cell's modulus a fifth too high. The moduli are Voigt's averages, an upper bound. Neighbours are counted within 0.4 Å of the sum of their covalent radii but not across four-membered rings, and their means are over the atoms. The mean bond length averages each kind of bond's median. The formation energy is from the elements' crystals and molecules, whose runs had their own cutoff and k-meshes, with no correction. The electrons' responses are plain r²SCAN's. The spectrum is of independent electrons on a finer mesh, with the empty bands raised by HSE06's shift. Tauc's line is fitted where α is 100,000 to 400,000 per cm. The index is at 1550 nm, from that spectrum alone. The index leaves out the defects' absorption, below the Tauc gap or under 0.25 eV in r²SCAN. A nearly gapless cell's index can be a fifth from the others'.", "check_against_measurements": {"summary": "Against measurements on chalcogenide films and glasses, this method's mean error, and its root-mean-square error in a change, were: density 3% low and 4% (32 cases, and 1 with no value); Young's modulus 14% low and 20% (32 cases); index 7% high and 11% (18 cases); dielectric constant κ 4% high and 24% (8 cases, and 2 with no value); Tauc gap 22% low and 29% (27 cases). Over amorphous materials of all sorts, they were 1% high and 2% for 50 bond lengths, and 1% high and 13% for 53 coordination numbers. Between like materials the Tauc gap did no better than predicting no change. There were too few cases to judge dielectric constant κ. No formation energy or thermal conductivity was compared.", "properties": {"density": {"bar": "met", "least_change_taken_as_resolved": "10%"}, "Young's modulus": {"bar": "missed, with an error in a change of 20%, against a bar of 13% and 44% for predicting no change", "least_change_taken_as_resolved": "22%"}, "refractive index": {"bar": "missed, with an error in a change of 11%, against a bar of 3.5% and 22% for predicting no change", "least_change_taken_as_resolved": "13%"}, "mean bond length": {"bar": "missed, with an error in a change of 2.7% among films, against a bar of 2% and 22% for predicting no change", "least_change_taken_as_resolved": "4%"}, "mean coordination number": {"bar": "missed, with an error in a change of 13% (15% among films), against a bar of 10% and 69% for predicting no change", "least_change_taken_as_resolved": "17%"}}, "failed": {"Tauc gap, between like materials": "an error in a change of 29%, against a bar of 9% and 24% for predicting no change"}}, "atoms_in_the_cell": {"Ge": 32, "S": 28, "Se": 30, "Te": 10}, "density_g_per_cm3": 3.744, "youngs_modulus_gpa": 17.701, "mean_coordination": 2.64, "mean_bond_length_angstrom": 2.358, "formation_energy_ev_per_atom": -0.191, "static_dielectric_constant": 9.974, "refractive_index": 2.451, "tauc_gap_ev": 1.331, "bulk_modulus_gpa": 13.416, "shear_modulus_gpa": 6.914, "electronic_dielectric_constant": 5.84, "hse06_gap_between_levels_at_gamma_ev": 1.18, "failures": [], "structure_from_the_learned_potential": {"cubic_cell_side_angstrom": 14.328, "positions_angstrom": {"Ge": [[4.294, 4.939, 8.487], [8.389, 3.824, 12.04], [1.596, 6.843, 6.509], [5.503, 7.013, 1.185], [10.297, 3.541, 6.434], [7.352, 5.922, 6.549], [13.886, 0.536, 13.844], [4.425, 6.642, 4.595], [10.965, 11.507, 8.147], [2.8, 12.342, 7.214], [4.82, 1.822, 2.101], [8.563, 8.788, 8.201], [12.4, 2.429, 3.774], [3.574, 10.692, 9.698], [10.897, 14.168, 5.933], [1.268, 6.831, 3.08], [11.32, 8.103, 2.373], [2.805, 9.042, 0.807], [3.417, 14.245, 4.514], [8.51, 8.594, 0.462], [9.495, 5.629, 9.231], [2.376, 2.16, 11.775], [11.51, 10.697, 4.787], [5.908, 2.573, 10.797], [3.036, 11.225, 13.185], [12.24, 13.157, 2.507], [6.777, 13.977, 2.148], [8.968, 12.001, 0.024], [12.991, 5.01, 1.746], [10.814, 2.853, 0.331], [0.754, 4.557, 9.443], [9.381, 10.263, 11.245]], "S": [[8.604, 14.009, 0.863], [6.851, 1.69, 3.04], [2.934, 5.386, 3.552], [12.021, 4.631, 14.116], [3.527, 7.9, 6.213], [13.126, 11.168, 3.362], [10.377, 7.445, 8.23], [6.292, 4.586, 11.779], [4.791, 14.144, 1.119], [3.208, 1.962, 3.625], [11.342, 10.753, 10.222], [10.624, 3.816, 8.631], [14.029, 3.161, 2.489], [3.505, 7.005, 0.209], [10.38, 8.877, 4.395], [2.223, 13.196, 12.567], [2.284, 11.023, 5.519], [12.467, 10.529, 6.85], [7.348, 5.376, 8.714], [11.315, 13.719, 8.1], [5.475, 4.963, 5.745], [9.808, 5.491, 11.441], [8.681, 3.364, 14.191], [6.517, 12.331, 3.657], [1.441, 9.69, 13.478], [8.127, 10.558, 1.48], [1.003, 2.272, 13.547], [11.839, 5.971, 3.336]], "Se": [[7.061, 8.258, 6.465], [12.549, 3.569, 5.839], [4.521, 1.26, 12.274], [10.326, 2.404, 2.641], [7.755, 8.73, 10.431], [11.556, 0.976, 13.393], [8.175, 1.825, 10.799], [0.45, 6.272, 0.948], [0.117, 14.099, 1.695], [5.669, 8.189, 3.264], [9.878, 12.473, 4.674], [6.27, 4.892, 1.828], [9.176, 6.908, 1.836], [9.199, 1.506, 5.885], [1.871, 9.074, 2.954], [12.951, 0.229, 4.65], [4.916, 11.507, 7.951], [9.183, 5.26, 5.229], [6.591, 7.98, 13.615], [2.593, 0.297, 6.72], [14.123, 6.743, 4.964], [1.545, 11.825, 9.177], [1.506, 1.104, 9.852], [5.596, 13.518, 5.258], [8.715, 11.083, 7.656], [8.183, 12.108, 12.107], [4.277, 10.876, 0.835], [1.966, 4.55, 7.298], [4.87, 3.522, 0.481], [4.814, 10.885, 11.672]], "Te": [[1.808, 12.443, 3.591], [2.662, 4.741, 11.218], [14.186, 12.832, 12.247], [13.372, 6.487, 9.528], [10.672, 9.002, 13.198], [0.724, 8.417, 8.506], [3.053, 8.143, 9.967], [4.952, 2.378, 8.435], [13.674, 2.417, 9.694], [11.51, 11.466, 14.198]]}}, "structure_relaxed_by_dft": {"cubic_cell_side_angstrom": 14.495, "positions_angstrom": {"Ge": [[4.289, 5.17, 8.406], [8.378, 3.761, 12.265], [1.6, 6.971, 6.433], [5.634, 6.982, 1.276], [10.342, 3.613, 6.529], [7.348, 5.89, 6.755], [14.044, 0.585, 14.132], [4.452, 6.687, 4.673], [11.033, 11.606, 8.153], [2.914, 12.478, 7.213], [5.04, 1.676, 1.959], [8.606, 8.823, 8.364], [12.516, 2.476, 3.93], [3.661, 10.942, 9.808], [11.012, 14.416, 6.108], [1.331, 6.917, 3.081], [11.425, 8.443, 2.404], [2.959, 9.116, 0.812], [3.507, 14.251, 4.358], [8.748, 8.625, 0.328], [9.479, 5.529, 9.419], [2.215, 2.301, 12.025], [11.706, 10.96, 4.854], [5.783, 2.735, 11.017], [3.16, 11.396, 13.374], [12.176, 13.285, 2.315], [7.082, 14.022, 2.047], [9.491, 12.122, 14.484], [13.145, 5.151, 1.856], [10.984, 2.94, 0.366], [0.747, 4.698, 9.483], [9.518, 10.296, 11.411]], "S": [[8.956, 14.119, 0.87], [7.016, 1.549, 3.014], [2.933, 5.419, 3.673], [12.114, 4.81, 14.417], [3.576, 8.003, 6.257], [13.204, 11.32, 3.29], [10.324, 7.369, 8.464], [6.335, 4.697, 12.004], [5.151, 14.209, 0.892], [3.339, 1.793, 3.397], [11.385, 10.664, 10.153], [10.711, 3.809, 8.737], [14.161, 3.328, 2.691], [3.597, 7.014, 0.336], [10.646, 9.064, 4.554], [2.331, 13.328, 12.722], [2.282, 11.192, 5.508], [12.772, 11.026, 6.864], [7.378, 5.092, 8.837], [11.113, 13.852, 8.294], [5.393, 4.977, 5.964], [9.821, 5.365, 11.614], [8.803, 3.328, 14.413], [6.702, 12.334, 3.503], [1.63, 9.765, 13.62], [8.544, 10.625, 1.369], [1.01, 2.317, 13.906], [12.061, 6.295, 3.393]], "Se": [[6.862, 8.181, 6.879], [12.538, 3.896, 5.84], [4.392, 1.425, 12.471], [10.487, 2.46, 2.686], [7.612, 9.203, 10.445], [11.765, 1.154, 13.512], [7.975, 1.78, 11.032], [0.522, 6.256, 0.982], [14.346, 0.045, 1.897], [5.847, 8.112, 3.387], [10.002, 12.707, 4.816], [6.324, 4.838, 1.953], [9.349, 7.083, 1.921], [9.301, 1.583, 5.914], [1.964, 9.157, 2.949], [13.108, 0.417, 5.042], [4.981, 11.487, 7.935], [9.139, 5.322, 5.358], [6.671, 7.987, 13.895], [2.95, 0.265, 6.657], [14.233, 6.858, 4.877], [1.718, 12.183, 9.272], [1.287, 1.138, 10.186], [5.685, 13.481, 5.076], [9.016, 10.831, 7.197], [8.488, 12.208, 12.316], [4.387, 10.988, 0.89], [1.95, 4.688, 7.332], [5.124, 3.452, 0.403], [4.915, 11.06, 11.793]], "Te": [[1.542, 12.684, 3.708], [2.451, 4.868, 11.435], [14.326, 12.888, 12.765], [13.57, 6.682, 9.501], [10.62, 8.634, 13.028], [0.784, 8.561, 8.461], [2.997, 8.425, 10.098], [4.793, 2.565, 8.649], [13.77, 2.597, 9.77], [12.065, 11.83, 14.391]]}}, "run_times": ["melt and quench on a learned NEP in LAMMPS, and an anneal on PET-MAD-S 1.6, 6 runs (100 atoms): 1,600 to 1,652 s each on 4 vCPUs (AMD EPYC).", "r²SCAN+rVV10 relaxation in VASP, 6 runs (100 atoms): 249 to 2,885 s each on 16 vCPUs (AMD EPYC, Intel Xeon).", "r²SCAN response to a field in VASP, 4 runs (100 atoms): 2,132 to 4,322 s each on 16 vCPUs (AMD EPYC).", "r²SCAN+rVV10 force constants in VASP, 4 runs (100 atoms): 558 to 944 s each on 16 vCPUs (AMD EPYC, Intel Xeon).", "r²SCAN+rVV10 elastic constants in VASP, 6 runs (100 atoms): 989 to 2,012 s each on 16 vCPUs (AMD EPYC).", "HSE06 levels in VASP, 4 runs (100 atoms): 145 to 195 s each on 16 vCPUs (AMD EPYC, Intel Xeon).", "r²SCAN optical spectrum in VASP, 4 runs (100 atoms): 515 to 735 s each on 16 vCPUs (AMD EPYC, Intel Xeon)."]}